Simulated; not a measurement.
{"formula": "HfO2", "space_group": "P2_1/c", "property": "point defect", "of": {"defect": "interstitial H"}, "method": {"name": "r²SCAN supercell at one k-point, searched from several starting structures in PBEsol, corrected for its size, and set against HSE06's band edges, with the energies of the states that are stable or nearly so from a larger supercell of 144 atoms", "program": "VASP 6.6.1, with our DFT code for the band edges and the permittivity, and pydefect 0.10.1 for the correction", "known_error": "Hydrogen's levels were 0.07 eV from measured ones on average in eight semiconductors, though in wide gaps it came out deep where a shallow state is also seen; formation energies were 0.5 eV off for Schottky and Frenkel pairs, nearly all in halides, and a like calculation of neutral oxygen vacancies was 0.8 eV off; those tests had no larger supercell."}, "notes": ["Charges from +1 to −1 were calculated, in a supercell of 72 atoms whose images lie 9.5 Å apart. There, at one mean-value k-point, away from Γ, VASP relaxed 20 defect structures with PBEsol, and then, with r²SCAN, the best at each charge that the defect held. A relaxation stops, often at its first step in the second functional, once it is predicted to gain under 4 meV more in the first or 8 meV in the second, and that gain is counted. One that runs out of steps may have up to 50 meV left. The size correction (after Kumagai and Oba) uses a static permittivity of 15 to 20 by axis.", "Only its likeliest places were calculated, so a lower one may have been missed. Only the nearest neighbours are listed, so longer bonds may be left out. HSE06 often makes so wide a gap too narrow, by a few tenths of an eV or, in the widest, by over 2 eV, so levels may lie further from one edge or both than is given, and one just inside the true gap may be missed. The edges' error also passes into the formation energies of charged states, and of those with a shallow or localised carrier.", "The remaining notes are on the crystal's structure and ground state.", "The gap in r²SCAN is typically 20 to 30% too narrow, by our tests."], "caution": "Some of these results are doubtful; see the notes after them.", "values": {"host_band_gap_eV": 5.69, "stable_charges": [1, -1], "transition_levels": [{"charges": "+1/-1", "above_valence_band_eV": 3.89, "below_conduction_band_eV": 1.8}], "formation_energy_with_fermi_level_at_valence_band_top_eV": {"+1": -1.74, "-1": 6.03}, "formation_energy_with_fermi_level_in_mid_gap_eV": 1.1, "growth_for_these_energies": {"favours_the_defect": "most", "chemical_potentials_from_elements_at_0_K_eV": {"H": -0.71}, "in_equilibrium_with": ["H₂ gas at 1000 K and 1 bar"]}}, "structure": {"cell": {"a": 5.115, "b": 5.181, "c": 5.296, "beta": 99.48}, "sites": [["Hf", "4e", 0.2238, 0.0419, 0.2918], ["O", "4e", 0.0519, 0.7424, 0.5216], ["O", "4e", 0.4302, 0.1667, 0.6556]], "relaxed_in": "r²SCAN", "starting_structure": "a measured one from the Crystallography Open Database"}, "ground_state": {"method": "r²SCAN", "program": "our DFT code", "energy_above_hull_meV_per_atom": 0, "magnetic_order": "none"}, "notes_on_the_results": {"notes": ["Aligned by the mean electrostatic potential, HSE06's valence-band top lies 0.69 eV below r²SCAN's, and its conduction-band bottom 0.45 eV above r²SCAN's, whose gap is 4.55 eV with the supercell's settings. These values leave out spin–orbit coupling, which hardly changes the ground state's gap. Unless it is said below, a deep level stays put while those edges move, so its depth changes by that edge's shift.", "With r²SCAN, VASP also relaxed the states that are stable or nearly so in a larger supercell, of 144 atoms whose images lie 12.4 Å apart, and corrected them likewise. That changed their energies by −0.01 eV at +1, 0.00 eV at 0 and −0.01 eV at −1. The results include those changes, while the structures and any other state's energy are the first cell's. Counting from the valence-band top, the first cell alone gave (+1/−1) at 3.89 eV.", "The level (+1/−1) takes more than one electron at once (negative U), and there the charge 0 lies 1.04 eV higher with its electron self-trapped (and its self-interaction taken out).", "At a charge of +1, it has 1 O at 0.99 Å. At a charge of −1, it has 3 Hf at 2.00 to 2.31 Å and 4 O at 2.12 to 2.29 Å.", "These further numbers aren't settled. The distortion that traps the electron costs 3.46 eV, so that its light would peak at 1.47 eV.", "With the Fermi level at the valence-band top, the formation energy is 3.19 eV at a charge of 0. By these runs that charge is never stable.", "H₂ is taken as no richer than at 1000 K and 1 bar, and all else is at 0 K. Steam and hydrogen's other gaseous compounds are counted only as solids at 0 K, so in a crystal that hydrogen reduces easily the true formation energy is higher. With the Fermi level less than 1.74 eV above the valence-band top its energy is below zero, so it would form until it had pushed the Fermi level back."]}, "run_times": {"this_property": ["Our DFT code, r²SCAN single point (12 atoms, 72 k-points): 15 s on 4 vCPUs (Intel Xeon).", "Our DFT code, HSE06 single point with band energies (12 atoms, 40 k-points, bands at 5 k-points): 63 s on 16 vCPUs (Intel Xeon).", "Our DFT code, r²SCAN single point with band energies (12 atoms, 126 k-points, bands at 4 k-points): 15 s on 4 vCPUs (Intel Xeon).", "Our DFT code, r²SCAN DFPT Γ-point phonons, permittivity and Born charges with their ground state (12 atoms, 72 k-points, further k-points of its own for the field's response): 29 s on 16 vCPUs (Intel Xeon).", "pydefect, finite-size charge corrections, 28 runs: 2 to 5 s each on 4 vCPUs, summing to 67 s.", "Its runs, timed or not, include those on the perfect crystal, and any on an element, but not those behind its hull of competing phases."]}}